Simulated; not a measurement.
{"formula": "CsB5O8", "space_group": "P2_1/c", "property": "effective masses", "method": {"name": "r²SCAN without spin–orbit coupling or phonons, as the bare bands' conductivity masses, averaged over each edge's carriers at 300 K", "program": "The DFT code and BoltzTraP2 26.3.1", "known_error": "We have no test on bands as narrow as its holes', whose masses depend strongly on the functional, and whose real carriers often hop as small polarons, while in our tests the electrons' masses of 12 semiconductors were 8% off HSE06's."}, "notes": ["A carrier's mass is the harmonic mean over directions.", "The distance to the next band is the least at one k-point, among the states within 0.1 eV of the edge.", "Values are capped at 50 mₑ. A heavier mass is only rough, and the interpolation's noise can make it far too light.", "The remaining notes are on the crystal's structure and ground state.", "The gap in r²SCAN is typically 20 to 30% too narrow, by our tests."], "structure": {"cell": {"a": 7.127, "b": 9.652, "c": 11.428, "beta": 116.59}, "sites": [["Cs", "4e", 0.198, 0.0099, 0.2815], ["B", "4e", 0.0311, 0.7541, 0.0182], ["B", "4e", 0.2271, 0.0956, 0.628], ["B", "4e", 0.3333, 0.2176, 0.0229], ["B", "4e", 0.3544, 0.6883, 0.508], ["B", "4e", 0.3684, 0.5867, 0.3208], ["O", "4e", 0.0275, 0.1538, 0.5784], ["O", "4e", 0.1085, 0.192, 0.9446], ["O", "4e", 0.2376, 0.7045, 0.5757], ["O", "4e", 0.2509, 0.6382, 0.3809], ["O", "4e", 0.257, 0.5158, 0.2074], ["O", "4e", 0.3685, 0.1452, 0.5904], ["O", "4e", 0.4232, 0.1097, 0.125], ["O", "4e", 0.439, 0.2189, 0.9383]], "relaxed_in": "r²SCAN", "starting_structure": "a calculated one from the Materials Project"}, "values": {"electron_mass_mₑ": 0.55, "electron_masses_by_direction_mₑ": {"along b": 0.49, "at 2° from the normal to the ab plane": 0.53, "at 2° from a": 0.68}, "electron_density_of_states_mass_mₑ": 0.55, "effective_density_of_conduction_states_at_300_K_per_cm3": 1e+19, "conduction_bottom_at": "Γ", "distance_to_the_next_conduction_band_eV": 0.47, "hole_mass_mₑ": 8.5, "hole_masses_by_direction_mₑ": {"along a": 4.3, "along b": 8.9, "normal to the ab plane": "over 50"}, "hole_density_of_states_mass_mₑ": 10, "effective_density_of_valence_states_at_300_K_per_cm3": 8.2e+20, "valence_top_at": "Γ", "distance_to_the_next_valence_band_eV": 0.0}, "ground_state": {"method": "r²SCAN", "program": "dft", "energy_above_hull_meV_per_atom": 0, "magnetic_order": "none"}, "notes_on_the_results": {"notes": ["Holes, whose edge lies at Γ: 4.27 mₑ along a, 8.90 along b and 130 normal to the ab plane, with a harmonic mean of 8.47. Their density-of-states mass, with all bands and valleys, is 10.2 mₑ. At the edge's own wavevector, the next band lies 0.03 eV lower. Among the states within 0.1 eV of the edge, that vertical distance falls to zero."]}, "run_times": {"this_property": ["r²SCAN single point with band energies, 5 runs (56 atoms, 16 k-points): from 19 s (bands at 26 k-points) to 99 s (bands at 320 k-points) on 16 vCPUs (AMD EPYC), summing to 5.5 min.", "BoltzTraP2, band interpolation and Boltzmann transport (56 atoms, 13 bands, 356 irreducible k-points): 5 s on 4 vCPUs (AMD EPYC).", "Together these used 88 vCPU-minutes."]}}